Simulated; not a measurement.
{"formula": "C6H8Cu2I2N2", "space_group": "P-1", "property": "electric field gradients and quadrupole couplings", "method": {"name": "r²SCAN+rVV10", "program": "dft", "known_error": "In our tests on 74 crystals, 83 quadrupole couplings of various elements lay typically 10% from the measured ones, and within 25% four times in five, though small ones can be far off."}, "notes": ["The gradients are for atoms at rest. Vzz is the tensor's principal value of largest size. A coupling is the size of eQVzz/h, for the isotope's tabulated quadrupole moment Q (Stone, IAEA, INDC(NDS)-0833, 2021). A site's number counts its element's sites in the structure's order.", "Spin–orbit coupling is left out, which can move the gradients at and beside I. In our tests it moved some heavy elements' by next to nothing, and Bi's in Bi₂Se₃ by over half.", "Our tests had no ²H, and no ¹⁴N in a molecule. Where water or a CH₃, NH₃ or NH₄ group turns, a measured coupling is an average, and can be far smaller.", "The remaining notes are on the crystal's structure and ground state.", "Another structure of this formula may hold other molecules, as an isomer does, and then isn't a form of the same compound.", "r²SCAN binds monovalent Cu in halides too weakly against divalent Cu and the metal, by 0.3 to 0.5 eV for each Cu atom in our tests against measurement. So it makes the real CuCl, CuBr and CuI unstable, and halides with less Cu too stable.", "r²SCAN+rVV10 puts Cu's and Ag's filled d levels too high, so such a compound's gap is typically 0.6 to 1.1 eV too narrow, and can close."], "caution": "Some of these results are doubtful; see the notes after them.", "values": {"sites": {"N1": {"Vzz_1e21_V_per_m2": -7.19, "asymmetry": 0.31, "isotope": "14N", "quadrupole_coupling_size_MHz": 3.56, "highest_NQR_line_MHz": 2.94}, "N2": {"Vzz_1e21_V_per_m2": -7.05, "asymmetry": 0.28, "isotope": "14N", "quadrupole_coupling_size_MHz": 3.48, "highest_NQR_line_MHz": 2.86}, "H1": {"Vzz_1e21_V_per_m2": 2.64, "asymmetry": 0.06, "isotope": "2H", "quadrupole_coupling_size_MHz": 0.182, "highest_NQR_line_MHz": 0.14}, "H2": {"Vzz_1e21_V_per_m2": 3.39, "asymmetry": 0.11, "isotope": "2H", "quadrupole_coupling_size_MHz": 0.234, "highest_NQR_line_MHz": 0.182}, "H3": {"Vzz_1e21_V_per_m2": 2.78, "asymmetry": 0.06, "isotope": "2H", "quadrupole_coupling_size_MHz": 0.192, "highest_NQR_line_MHz": 0.147}, "H4": {"Vzz_1e21_V_per_m2": 2.67, "asymmetry": 0.05, "isotope": "2H", "quadrupole_coupling_size_MHz": 0.185, "highest_NQR_line_MHz": 0.141}, "H5": {"Vzz_1e21_V_per_m2": 2.81, "asymmetry": 0.09, "isotope": "2H", "quadrupole_coupling_size_MHz": 0.194, "highest_NQR_line_MHz": 0.15}, "H6": {"Vzz_1e21_V_per_m2": 3.48, "asymmetry": 0.11, "isotope": "2H", "quadrupole_coupling_size_MHz": 0.24, "highest_NQR_line_MHz": 0.187}, "H7": {"Vzz_1e21_V_per_m2": 2.83, "asymmetry": 0.05, "isotope": "2H", "quadrupole_coupling_size_MHz": 0.196, "highest_NQR_line_MHz": 0.149}, "H8": {"Vzz_1e21_V_per_m2": 2.76, "asymmetry": 0.07, "isotope": "2H", "quadrupole_coupling_size_MHz": 0.19, "highest_NQR_line_MHz": 0.146}, "Cu1": {"Vzz_1e21_V_per_m2": -5.06, "asymmetry": 0.36, "Vzz_axis": "towards a neighbouring N", "isotope": "63Cu", "quadrupole_coupling_size_MHz": 26.9, "highest_NQR_line_MHz": 13.7}, "Cu2": {"Vzz_1e21_V_per_m2": -5.26, "asymmetry": 0.37, "Vzz_axis": "towards a neighbouring N", "isotope": "63Cu", "quadrupole_coupling_size_MHz": 28.0, "highest_NQR_line_MHz": 14.3}, "C1": {"Vzz_1e21_V_per_m2": 2.26, "asymmetry": 0.47}, "C2": {"Vzz_1e21_V_per_m2": 2.89, "asymmetry": 0.27}, "C3": {"Vzz_1e21_V_per_m2": 3.56, "asymmetry": 0.05}, "C4": {"Vzz_1e21_V_per_m2": 2.58, "asymmetry": 0.81}, "C5": {"Vzz_1e21_V_per_m2": 3.06, "asymmetry": 0.05}, "C6": {"Vzz_1e21_V_per_m2": 2.87, "asymmetry": 0.92}, "I1": {"Vzz_1e21_V_per_m2": -26.9, "asymmetry": 0.62, "isotope": "127I", "quadrupole_coupling_size_MHz": 448, "highest_NQR_line_MHz": 126}, "I2": {"Vzz_1e21_V_per_m2": 26.3, "asymmetry": 0.97, "isotope": "127I", "quadrupole_coupling_size_MHz": 438, "highest_NQR_line_MHz": 116}}}, "structure": {"cell": {"a": 7.36, "b": 7.482, "c": 9.715, "alpha": 97.41, "beta": 107.79, "gamma": 97.7}, "sites": [["N", "2i", 0.1279, 0.3323, 0.3112], ["N", "2i", 0.3568, 0.9414, 0.1733], ["H", "2i", 0.0553, 0.5346, 0.8306], ["H", "2i", 0.0353, 0.3073, 0.369], ["H", "2i", 0.0933, 0.9997, 0.7751], ["H", "2i", 0.1251, 0.386, 0.1066], ["H", "2i", 0.1976, 0.6806, 0.1199], ["H", "2i", 0.1962, 0.2224, 0.3107], ["H", "2i", 0.3387, 0.2541, 0.953], ["H", "2i", 0.5042, 0.2064, 0.2065], ["Cu", "2i", 0.3438, 0.5554, 0.435], ["Cu", "2i", 0.4917, 0.8998, 0.3788], ["C", "2i", 0.0195, 0.3491, 0.1615], ["C", "2i", 0.1256, 0.8169, 0.933], ["C", "2i", 0.1656, 0.9815, 0.8865], ["C", "2i", 0.2246, 0.8053, 0.0776], ["C", "2i", 0.302, 0.1245, 0.9857], ["C", "2i", 0.3951, 0.0992, 0.1269], ["I", "2i", 0.2008, 0.849, 0.4813], ["I", "2i", 0.3871, 0.4119, 0.686]], "relaxed_in": "r²SCAN+rVV10", "starting_structure": "a measured one from the Crystallography Open Database"}, "ground_state": {"method": "r²SCAN+rVV10", "program": "dft", "energy_above_hull_meV_per_atom": 194, "magnetic_order": "none"}, "notes_on_the_results": {"notes": ["By Löwdin's projections, Cu1's d orbitals hold 9.88 electrons, and dxy + dx²−y² − (dxz + dyz)/2 − dz² is −0.01, with z along the axis of Vzz; Cu2's d orbitals hold 9.86 electrons, and dxy + dx²−y² − (dxz + dyz)/2 − dz² is +0.01, with z along the axis of Vzz. These counts move charge from anions to cations, so they compare only between sites with like neighbours, and to about 0.03 electron. A positive imbalance makes Vzz more positive, but uneven p orbitals, which aren't counted, often outweigh it.", "Where the asymmetry is near 1, Vzz's sign and axis say little.", "The remaining notes are on the crystal's structure and ground state.", "Its volume ends 7% smaller than in the measured structure from which it began. The calculation leaves out thermal and zero-point expansion.", "Another structure of this formula, a measured one (COD 7217320) in space group Pcca, lies 11 meV per atom below the crystal."]}, "run_times": {"this_property": ["r²SCAN+rVV10 single point with electric field gradients (40 atoms, 80 k-points): 28 s on 16 vCPUs (AMD EPYC).", "r²SCAN+rVV10 single point (40 atoms, 80 k-points): 50 s on 16 vCPUs (AMD EPYC).", "Together these used 21 vCPU-minutes."]}}